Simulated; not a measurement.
{"property": "energy of a planar fault", "host": "GaSb", "host_structure": "zinc-blende", "fault": "intrinsic stacking fault on (1 1 1)", "condition": "10×10²⁰ free electrons per cm³", "series": ["The intrinsic stacking fault on (1 1 1) in zinc-blende GaSb, by free carriers"], "definition": "The energy is the excess over the perfect crystal, for each unit of the fault's area. The carriers have a uniform background of opposite charge in place of dopants, in the neutral crystal's lattice. The smearing weakens their binding, and a deep level can draw only on the carriers of this short cell.", "method": "r²SCAN, with plane waves and PAW, in a periodic cell of 28 atoms with no vacuum, and one fault in its 50 Å. The stacking defines the structure, so none was searched for. The atoms and the cell relaxed along the normal, keeping the threefold symmetry. The plane waves faded out smoothly about a cutoff of 360 eV, with Gaussian smearing of 0.1 eV, and energies are taken to zero width. It was relaxed on 12×12×1 k-points, and its energy is on 23×23×2. The DFT code's search for lower electronic states ran on each final structure, and included magnetic ones. HSE06, PBEsol and LDA repeated it as single points on r²SCAN's structures, at 300, 300 and 300 eV. The structures were scaled by 0.997 for PBEsol and 0.986 for LDA, which brings the pure host to that functional's own volume. HSE06 took the coarser mesh, and its energies add r²SCAN's change from that to the finer one. There is no spin–orbit coupling, and no vibration or temperature. Neighbours are listed out to 3.24 Å, or to 1.22 times the nearest one's distance if that is more.", "known_errors": "Against measured intrinsic, I2 and single Shockley faults in 20 semiconductors, the median error was 10% (6 mJ/m²) in r²SCAN, 11% in HSE06, 18% in PBEsol and 29% in LDA. r²SCAN missed by a factor of 1.7 to 4.6 in ZnO, where it was low, and in GaN, InN, BeO, ZnS and ZnSe, where it was high. Other stackings' energies weren't checked. Cells half as long again moved 14 faults' energies by 1.2 mJ/m² (0.5%) on average, and at most by 9 (2.5%). The effect of strain or of carriers hasn't been checked against measurements.", "fault_energy_mJ_per_m2": {"r2SCAN": 41.5, "HSE06": 35.7, "PBEsol": 38.4, "LDA": 36.5}, "agreement": "The methods agree on the sign. They span 5.8, or 15% of their mean size.", "at_the_fault_r2SCAN": {"energy_for_each_cell_of_the_plane_meV": 42.2, "area_of_that_cell_ang2": 16.28, "on_the_coarser_mesh_mJ_per_m2": 37.1, "expansion_along_the_normal_ang": 0.004, "layers_by_cubic_or_hexagonal_stacking": "cccccchhcccccc", "nearest_inequivalent_atoms": [{"element": "Sb", "height_ang": -3.99, "stacking": "cubic", "neighbours_ang": "1 Ga at 2.649, 3 Ga at 2.656", "bader_charge_e": -0.4}, {"element": "Ga", "height_ang": -3.1, "stacking": "hexagonal", "neighbours_ang": "3 Sb at 2.656, 1 Sb at 2.661", "bader_charge_e": 0.35}, {"element": "Sb", "height_ang": -0.44, "stacking": "hexagonal", "neighbours_ang": "3 Ga at 2.654, 1 Ga at 2.661", "bader_charge_e": -0.41}, {"element": "Ga", "height_ang": 0.44, "stacking": "hexagonal", "neighbours_ang": "3 Sb at 2.654, 1 Sb at 2.664", "bader_charge_e": 0.35}, {"element": "Sb", "height_ang": 3.1, "stacking": "hexagonal", "neighbours_ang": "3 Ga at 2.655, 1 Ga at 2.664", "bader_charge_e": -0.41}, {"element": "Ga", "height_ang": 3.99, "stacking": "cubic", "neighbours_ang": "4 Sb at 2.654", "bader_charge_e": 0.35}]}, "perfect_crystal_r2SCAN": {"space_group": "F-43m (216)", "unstrained_cell_to_which_the_indices_refer": {"a_ang": 6.132, "b_ang": 6.132, "c_ang": 6.132, "alpha": 90.0, "beta": 90.0, "gamma": 90.0}, "bulk_modulus_at_fixed_shape_and_sites_GPa": 54, "unstrained_gap_eV": 0.42, "atoms": [{"element": "Sb", "neighbours_ang": "4 Ga at 2.655", "bader_charge_e": -0.4}, {"element": "Ga", "neighbours_ang": "4 Sb at 2.655", "bader_charge_e": 0.34}]}, "structure_r2SCAN": {"space_group": "P3m1 (156)", "cell_ang": [[4.336, 0.0, 0.0], [2.168, 3.755, 0.0], [0.0, 0.0, 49.572]], "atoms_ang": ["Ga 0.000 0.000 -0.001", "Sb 0.000 0.000 2.654", "Ga 4.336 2.504 3.540", "Sb 4.336 2.504 6.195", "Ga 2.168 1.252 7.081", "Sb 2.168 1.252 9.736", "Ga 0.000 0.000 10.623", "Sb 0.000 0.000 13.277", "Ga 4.336 2.504 14.164", "Sb 4.336 2.504 16.818", "Ga 2.168 1.252 17.705", "Sb 2.168 1.252 20.354", "Ga 0.000 0.000 21.240", "Sb 0.000 0.000 23.901", "Ga 2.168 1.252 24.782", "Sb 2.168 1.252 27.446", "Ga 0.000 0.000 28.328", "Sb 0.000 0.000 30.981", "Ga 4.336 2.504 31.864", "Sb 4.336 2.504 34.519", "Ga 2.168 1.252 35.404", "Sb 2.168 1.252 38.059", "Ga 0.000 0.000 38.946", "Sb 0.000 0.000 41.602", "Ga 4.336 2.504 42.489", "Sb 4.336 2.504 45.143", "Ga 2.168 1.252 46.030", "Sb 2.168 1.252 48.685"]}, "run_times": ["r²SCAN relaxation of the perfect crystal, in the DFT code (2 atoms): 9 s on 8 vCPUs (AMD EPYC).", "r²SCAN relaxation of a fault, with single points of it and of the perfect crystal, in the DFT code (28 atoms): 727 s on 16 vCPUs (Intel Xeon 6975P-C).", "HSE06 single points on r²SCAN's structures, in the DFT code (28 atoms): 1,499 s on 16 vCPUs (AMD EPYC 9755).", "PBEsol search for the perfect crystal's volume, in the DFT code (2 atoms): 5 s on 8 vCPUs (AMD EPYC).", "PBEsol single points on r²SCAN's structures, in the DFT code (28 atoms): 285 s on 16 vCPUs (Intel Xeon).", "LDA search for the perfect crystal's volume, in the DFT code (2 atoms): 4 s on 8 vCPUs (AMD EPYC).", "LDA single points on r²SCAN's structures, in the DFT code (28 atoms): 589 s on 16 vCPUs (Intel Xeon 6975P-C)."]}